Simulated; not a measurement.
{"formula": "LaTiSbO6", "space_group": "P-31c", "property": "surface energy and band edges", "of": {"face": "(1 0 -1 1)", "terminations": ["O, with La at 0.61 Å beneath it as cut", "O, with Sb at 0.26 Å and O at 0.88 Å beneath it as cut"]}, "method": {"name": "r²SCAN on a slab", "program": "dft"}, "notes": ["The cut isn't flat, but goes round some atoms.", "The cut breaks 6.8 La–O (2.46 Å), 5.1 Sb–O (1.98 Å) and 1.7 Ti–O (1.97 Å) bonds per nm², for the two new faces together.", "The slab's two sides differ, so its energy and stress are their means, and any pair of numbers is in the order of the terminations.", "The slab is bare and stoichiometric. A learned potential (PET-OMat) chose its cut.", "The values leave out spin–orbit coupling.", "The remaining notes are on the crystal's structure and ground state.", "In a wide-gap oxide of Ti, V, Nb, Ta, Mo or W, the gap in r²SCAN is typically 0 to 15% below the measured edge of absorption, by our tests."], "caution": "Some of these results are doubtful; see the notes after them.", "structure": {"cell": {"a": 5.226, "c": 10.372}, "sites": [["La", "2b", 0, 0, 0], ["Ti", "2c", "1/3", "2/3", 0.25], ["Sb", "2d", "2/3", "1/3", 0.25], ["O", "12i", 0.002, 0.3754, 0.1445]], "relaxed_in": "r²SCAN", "starting_structure": "a calculated one from the Alexandria database", "slab": {"atoms": 180, "thickness_A": 20.7, "surface_cell": {"a": 10.45, "b": 11.61, "gamma": 103.0}}}, "values": {"mean_surface_energy_J_per_m2": null, "ionisation_energy_eV": null, "electron_affinity_eV": null}, "ground_state": {"method": "r²SCAN", "program": "dft", "energy_above_hull_meV_per_atom": 8, "magnetic_order": "none"}, "notes_on_the_results": {"notes": ["As cut, the slab has an electric field inside, from a polar cut or from charge that passes between its sides, and it wasn't relaxed. Another termination of this face needn't have one. Such a field tilts a slab's levels, and makes its energy depend on its thickness. So its figures are unreliable, and none is given as a value.", "The remaining notes are on the crystal's structure and ground state.", "The crystal lies 8 meV per atom above another structure of this formula, one built by analogy with a form of LaTiTaO₆, in space group Pna2_1."], "on_the_method": {"known_error": "None applies, since it gives no value."}}, "run_times": {"this_property": ["The learned potential PET-OMat, first guess at the structure, which DFT may not use (18 atoms): 9 s on 4 vCPUs (AMD EPYC).", "The learned potential PET-OMat, screening and relaxations of candidate slabs, 4 runs (at most 128 atoms): from 76 s (1 face) to 7.6 min (13 faces) on 16 vCPUs, summing to 18 min.", "r²SCAN relaxation in a fixed cell, 6 runs (8 k-points, cell with vacuum): from 21 s (36 atoms, 5 steps) to 74 s (90 atoms, 7 steps) on 16 vCPUs (AMD EPYC), summing to 5.2 min.", "r²SCAN single point, 13 runs: from 10 s (54 atoms, 3 k-points, cell with vacuum) to 10 min (180 atoms, 30 k-points, cell with vacuum) on 16 vCPUs (AMD EPYC), summing to 17 min.", "r²SCAN single point, 3 runs: from 13 s (18 atoms, 64 k-points) to 28 s (36 atoms, 24 k-points) on 4 vCPUs (AMD EPYC), summing to 54 s.", "r²SCAN single point with band energies, 3 runs (bands at 22 k-points, cell with vacuum): from 64 s (72 atoms, 12 k-points) to 2.3 min (90 atoms, 8 k-points) on 16 vCPUs (AMD EPYC), summing to 4.9 min.", "r²SCAN single point with band energies (18 atoms, 32 k-points, bands at 1 k-point): 7 s on 4 vCPUs (AMD EPYC).", "HSE06 single point with band energies (18 atoms, 32 k-points, bands at 1 k-point): 30 s on 16 vCPUs (AMD EPYC).", "HSE06 single point, 3 runs (cell with vacuum): from 54 s (36 atoms, 6 k-points) to 2.1 min (54 atoms, 6 k-points) on 16 vCPUs (AMD EPYC), summing to 4.1 min.", "Together these used 13 vCPU-hours.", "These runs were for 4 cuts of its faces together."]}}